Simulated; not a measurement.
{"formula": "La2MnNi2", "space_group": "Immm", "property": "electric field gradients and quadrupole couplings", "method": {"name": "r²SCAN", "program": "our DFT code", "known_error": "In our tests on 74 crystals, none a known magnet or with a U, 83 quadrupole couplings lay typically 10% from the measured ones, but small ones can be far off, and in four salts with nearly degenerate d orbitals Fe's Mössbauer splittings were mostly 1.6 to 3 times too large."}, "notes": ["The gradients are for atoms at rest. Vzz is the tensor's principal value of largest size. A coupling is the size of eQVzz/h, for the isotope's tabulated quadrupole moment Q (Stone, IAEA, INDC(NDS)-0833, 2021).", "The gradient at Ni is less sure than the known error says. In our repeats of gradients over 0.3 × 10²¹ V/m² that passed our other checks, our DFT code's and VASP's sizes differed by over a quarter at 17 of 48 sites of Ni and 12 of 44 of Ir, against 4% of all others.", "The gradients are those of the magnetic state, whose order, uneven filling of the orbitals or slight distortion can give a site a gradient or an asymmetry that the structure's symmetry forbids. Where it makes a site's atoms differ, the largest is given. An NQR line leaves out the hyperfine field of that order, which would split it.", "The remaining notes are on the crystal's structure and ground state.", "r²SCAN can give a metal moments that are too large, or that the real one lacks, and can choose the wrong order."], "caution": "Some of these results are doubtful; see the notes after them.", "structure": {"cell": {"a": 4.368, "b": 5.556, "c": 8.59}, "sites": [["La", "4i", 0, 0, 0.304], ["Mn", "2b", 0, 0.5, 0.5], ["Ni", "4g", 0, 0.2368, 0]], "relaxed_in": "r²SCAN", "starting_structure": "a calculated one from the Alexandria database"}, "values": {"sites": {"La": {"Vzz_1e21_V_per_m2": -7.41, "asymmetry": 0.81, "isotope": "139La", "quadrupole_coupling_size_MHz": 36.9, "highest_NQR_line_MHz": 7.35}, "Mn": {"Vzz_1e21_V_per_m2": 7.38, "asymmetry": 0.82, "Vzz_axis": "along c", "isotope": "55Mn", "quadrupole_coupling_size_MHz": 58.9, "highest_NQR_line_MHz": 16.0}, "Ni": {"Vzz_1e21_V_per_m2": 4.45, "asymmetry": 0.02, "isotope": "61Ni", "quadrupole_coupling_size_MHz": 17.4, "highest_NQR_line_MHz": 8.72}}}, "ground_state": {"method": "r²SCAN", "program": "our DFT code", "energy_above_hull_meV_per_atom": 54, "magnetic_order": "antiferromagnetic"}, "notes_on_the_results": {"notes": ["By Löwdin's projections, Mn's d orbitals hold 5.49 electrons, and dxy + dx²−y² − (dxz + dyz)/2 − dz² is +0.06, with z along the axis of Vzz. These counts move charge from anions to cations, so they compare only between sites with like neighbours, and to about 0.03 electron. A positive imbalance makes Vzz more positive, but uneven p orbitals, which aren't counted, often outweigh it.", "At La and Ni, a coarser mesh of k-points may change the gradient by up to a quarter, or by 0.04 × 10²¹ V/m² where it is small.", "Where the asymmetry is near 1, Vzz's sign and axis say little.", "The remaining notes are on the crystal's structure and ground state.", "In its magnetic order, a distortion strains the crystal by up to 0.5%, which is averaged out in the structure that is given."]}, "run_times": {"this_property": ["Our DFT code, r²SCAN single point with electric field gradients, 2 runs (10 atoms, spin-polarised): 2.0 min (960 k-points) and 4.4 min (2,025 k-points) on 16 vCPUs (Intel Xeon).", "Our DFT code, r²SCAN single point (10 atoms, 405 k-points, spin-polarised): 2.1 min on 16 vCPUs (Intel Xeon).", "Together these used 2.3 vCPU-hours."]}}